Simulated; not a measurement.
{"property": "hyperfine couplings of a paramagnetic defect, as ESR and ENDOR would see them", "host": "zircon, ZrSiO₄", "formula": "ZrSiO4", "defect": "Al on a site of Si next to a vacancy of O", "symbol": "Al_Si–v_O", "charge": 0, "spin_S": "1/2", "method": "Every coupling is calculated by DFT, and not measured, in the plane-wave PAW program VASP 6.6.1 (a patched build), with the tensors as in Szász, Hornos, Marsman and Gali (Phys. Rev. B 88, 075202). Each is under its method's name: the screened hybrid HSE06; DD-PBE0, an unscreened hybrid with a share of 1/ε∞ = 0.257 of exact exchange (with ε∞ from r²SCAN in our DFT code); the meta-GGA r²SCAN; or the GGA PBEsol. With less exact exchange a trapped carrier tends to spread further. The cell has 180 sites, on r²SCAN's lattice from our DFT code, with the Γ point alone, a cutoff of 400 eV and the PAW files Al_GW, O, Si_GW and Zr_sv_GW. The starting structure and the spin came from an earlier search over sites, shapes and spins, in r²SCAN and HSE06 in our DFT code. HSE06 relaxed it at that spin, aiming at forces under 0.05 eV/Å. Each method was then made self-consistent at that one structure and spin, from HSE06's orbitals. The contact term includes VASP's perturbative term for the core's polarisation at O, which VASP finds with a GGA's potential in every method. It leaves out the frozen core's polarisation at Al, Si and Zr. The calculation is scalar-relativistic, with no spin–orbit coupling, and so has no g shift and no orbital term. It has no vibrations either. Nuclear spins, moments and abundances are from EasySpin's table, after Stone (IAEA INDC(NDS)-0658 and 0650).", "lab_check": "For nuclei other than transition-metal guests' own, the method passed its check against 73 measured couplings of 45 centres: HSE06's median error in a coupling's size was 7%, with 65 within 30%. DD-PBE0's was 7%, r²SCAN's 10% and PBEsol's 19%. HSE06's median error in 16 measured quadrupole couplings' sizes was 8%, and 58 of 71 centres had the point group of their source's model. Signs weren't checked, and many of the measured values were read from abstracts or from others' tables. Another 8 measured centres have no finished calculation.", "known_error": "In tests in HSE06 on a few centres, the largest coupling of the atom with the most spin changed by up to 7% in a cell twice as large (5 centres, in SiC, AlN, Si₃N₄ and HfO₂), by up to 3% with a higher cutoff and finer grids (9 centres), and by under 1% when relaxed further (10). In the first two of those tests, weaker couplings changed by up to 11% and 6%. All of those were at the Γ point. For five more centres in smaller cells of InGaZnO₄, In₂O₃ and ZnO, three of them at a mean-value point, the higher cutoff and finer grids changed none by over 4%. In narrower gaps the spin reaches further, and the errors are larger: for Se⁺ in Si, in PBEsol, 512 sites on a mesh changed the nearest Si's coupling by about 20%, and a weaker one by over a factor of two. Each PAW file was tested on a few small radicals or free ions, against all-electron X2C in PySCF in the same functional, with the coupling's operator by our own code. Each isotope below has VASP's error in a for the worst test with s-like spin, and for the worst with pure p or d spin, whose a comes from polarisation alone, where there was such a test. Those errors are percentages of the all-electron HSE06 value, and a positive one lies on the side away from zero. With p or d spin, much of r²SCAN's and PBEsol's difference from HSE06 in a is this error in the core's treatment, so b and the atoms' spins compare the functionals more fairly. The field gradients weren't tested in that way. Quadrupole couplings of B, Zn, Ga, Ge and In may be somewhat off. Searching 61 defects again, with three times the random moves, found a lower state at 7 of their 183 stable charges (4%).", "definitions": "Couplings are for H = S·A·I, with the state's whole spin S, and include the sign of the isotope's magnetic moment. The isotropic part a is the contact term. The axial part b is half of the dipolar principal value of largest size, so an axial tensor has a + 2b along its axis and a − b across it. At g = 2, 28.0 MHz splits a line by 1 mT. Vzz is the electric field gradient's principal value of largest size, and η is |Vxx − Vyy|/|Vzz|. In the methods other than HSE06, b and Vzz are from the principal values whose axes lie nearest to HSE06's. An atom's spin is the net spin, in electrons, of all the space that is nearer to it than to any other atom, so a vacancy's is shared among its neighbours. The parts by angular momentum are those within its PAW sphere, which misses much of a diffuse orbital and can take in some of a neighbour's. Places are in Å from the defect's middle. They and the axes are in the Cartesian frame of the primitive cell below. A small v is a vacancy.", "notes": ["The quadrupole coupling of Al may be somewhat too small, through its PAW file.", "A small a of Zr is rough, and wasn't used in finding the point group. The couplings were calculated with VASP's fine grid doubled. "], "structure_in_HSE06": {"in_words": "One Al lies on a 4-fold site of Si, with 3 O at 1.71 to 1.72 Å. A 3-fold site of O is empty, 1.61 Å from the Al.", "atoms_as_element_x_y_z_spin": ["Al 0.00 0.60 0.53 0.39", "O 0.00 1.80 -0.69 0.05", "O -1.26 0.58 1.70 0.02", "O 1.26 0.58 1.70 0.02", "Zr 0.00 -2.78 -0.96 0.17", "Zr 0.00 0.70 -2.53 0.11", "O 0.00 -1.46 -2.78 0.05", "O -1.20 -2.65 0.93 0.03", "O 1.21 -2.65 0.93 0.03", "O 2.08 0.58 -2.04 0.03", "O -2.08 0.58 -2.04 0.03", "Zr 0.00 0.61 3.52 0.00"]}, "spin_on_all_atoms_by_element": {"HSE06": {"Al": 0.4, "O": 0.3, "Si": 0.01, "Zr": 0.3}, "DD-PBE0": {"Al": 0.4, "O": 0.3, "Si": 0.01, "Zr": 0.3}, "r²SCAN": {"Al": 0.39, "O": 0.3, "Si": 0.01, "Zr": 0.3}, "PBEsol": {"Al": 0.37, "O": 0.31, "Si": 0.01, "Zr": 0.31}}, "isotopes": {"²⁷Al": {"I": "5/2", "γ/2π_MHz/T": 11.103, "Q_barn": 0.1466, "natural_abundance_percent": 100.0, "tests_on_radicals": {"with s-like spin": {"all_electron_a_in_HSE06_MHz": 640, "VASP's_error_percent": {"HSE06": -1, "r²SCAN": -5, "PBEsol": 0}}, "with pure p spin": {"all_electron_a_in_HSE06_MHz": -118, "VASP's_error_percent": {"HSE06": 4, "r²SCAN": 11, "PBEsol": -4}}, "VASP's_error_in_b_in_HSE06_percent": 0}}, "⁹¹Zr": {"I": "5/2", "γ/2π_MHz/T": -3.975, "Q_barn": -0.176, "natural_abundance_percent": 11.22, "tests_on_radicals": {"with pure d spin": {"all_electron_a_in_HSE06_MHz": 241, "VASP's_error_percent": {"HSE06": 16, "r²SCAN": 58}}, "with s-like spin": {"all_electron_a_in_HSE06_MHz": -255, "VASP's_error_percent": {"HSE06": -12, "r²SCAN": -9, "PBEsol": -10}}, "VASP's_error_in_b_in_HSE06_percent": 0}}, "¹⁷O": {"I": "5/2", "γ/2π_MHz/T": -5.774, "Q_barn": -0.0256, "natural_abundance_percent": 0.038, "tests_on_radicals": {"with s-like spin": {"all_electron_a_in_HSE06_MHz": -275, "VASP's_error_percent": {"HSE06": 3, "r²SCAN": 15, "PBEsol": 6}}, "with pure p spin": {"all_electron_a_in_HSE06_MHz": -58.8, "VASP's_error_percent": {"HSE06": 5, "r²SCAN": 69, "PBEsol": 19}}, "VASP's_error_in_b_in_HSE06_percent": 2}}, "²⁹Si": {"I": "1/2", "γ/2π_MHz/T": -8.465, "natural_abundance_percent": 4.6832, "tests_on_radicals": {"with s-like spin": {"all_electron_a_in_HSE06_MHz": -416, "VASP's_error_percent": {"HSE06": 1, "r²SCAN": -5, "PBEsol": 2}}, "with pure p spin": {"all_electron_a_in_HSE06_MHz": -145, "VASP's_error_percent": {"HSE06": 3, "r²SCAN": -15, "PBEsol": 8}}, "VASP's_error_in_b_in_HSE06_percent": -1}}}, "about_the_shells": "No symmetry was imposed on the runs. The approximate point group has those of the crystal's operations that keep the nearby atoms within 0.07 Å (0.2 Å in a flexible network, if its bonds match), and the main spins and their couplings within 15%, in HSE06 or on a mesh if one was run. Spins and tensors are averaged over it, since the supercell and its k-point often have less symmetry than the defect. Where they split like nuclei by more than that, the group found is too low. A shell is the nuclei of one element that lie about as far from the defect's middle and whose principal values match within about 5% of the largest, by symmetry or by chance. Its values are their mean, and its place, neighbours and axis are those of one of them. Only the defect's own atoms, those with the most spin and the most strongly coupled are given, and none that lies nearly as close to the defect's image in the next cell. The values are for one frozen structure, whose spin can be gathered on fewer atoms than ESR finds. A real centre that hops or tunnels between like distortions shows their average, and one on another of the host's sites may differ.", "approximate_point_group": "Cs", "shells": [{"nucleus": "²⁷Al", "count": 1, "role": "the defect's own and the one with the most spin in HSE06", "place_Å": "0.00 0.60 0.53", "neighbours": "3 O at 1.71 to 1.72 Å", "spin_on_each_atom": {"HSE06": 0.395, "DD-PBE0": 0.395, "r²SCAN": 0.392, "PBEsol": 0.369}, "spin_in_its_sphere_in_HSE06": {"s": 0.032, "p": 0.059, "d": 0.013}, "isotropic_a_MHz": {"HSE06": 289, "DD-PBE0": 288, "r²SCAN": 305, "PBEsol": 285}, "axial_b_MHz": {"HSE06": 25.1, "DD-PBE0": 25.1, "r²SCAN": 25.1, "PBEsol": 23.7}, "principal_values_in_HSE06_MHz": [339, 264, 263], "axis_of_b_in_HSE06": "0.00 0.83 0.55", "quadrupole_coupling_eQVzz/h_MHz": {"HSE06": 14.5, "DD-PBE0": 14.5, "r²SCAN": 13.4, "PBEsol": 14.3}, "η_in_HSE06": 0.83}, {"nucleus": "⁹¹Zr", "count": 1, "place_Å": "0.00 -2.78 -0.96", "from_the_nearest_atom_with_the_most_spin_Å": 3.69, "neighbours": "7 O at 2.07 to 2.25 Å", "spin_on_each_atom": {"HSE06": 0.173, "DD-PBE0": 0.173, "r²SCAN": 0.173, "PBEsol": 0.176}, "spin_in_its_sphere_in_HSE06": {"s": 0.012, "p": 0.005, "d": 0.06, "f": 0.001}, "isotropic_a_MHz": {"HSE06": -39.1, "DD-PBE0": -36.9, "r²SCAN": -35.5, "PBEsol": -40.6}, "axial_b_MHz": {"HSE06": -9.74, "DD-PBE0": -9.76, "r²SCAN": -9.7, "PBEsol": -10.1}, "principal_values_in_HSE06_MHz": [-58.6, -32.1, -26.7], "axis_of_b_in_HSE06": "0.00 0.96 0.29", "quadrupole_coupling_eQVzz/h_MHz": {"HSE06": -45.1, "DD-PBE0": -45.1, "r²SCAN": -45.6, "PBEsol": -43.9}, "η_in_HSE06": 0.27}, {"nucleus": "¹⁷O", "count": 1, "place_Å": "0.00 1.80 -0.69", "from_the_nearest_atom_with_the_most_spin_Å": 1.71, "neighbours": "1 Al at 1.71 Å and 2 Zr at 2.12 to 2.14 Å", "spin_on_each_atom": {"HSE06": 0.054, "DD-PBE0": 0.054, "r²SCAN": 0.055, "PBEsol": 0.055}, "spin_in_its_sphere_in_HSE06": {"s": 0.004, "p": 0.035}, "isotropic_a_MHz": {"HSE06": -30.6, "DD-PBE0": -30.7, "r²SCAN": -33.3, "PBEsol": -26.5}, "core's_part_of_a_in_HSE06_MHz": 5.68, "axial_b_MHz": {"HSE06": -8.1, "DD-PBE0": -8.14, "r²SCAN": -8.31, "PBEsol": -7.97}, "principal_values_in_HSE06_MHz": [-46.8, -22.7, -22.4], "axis_of_b_in_HSE06": "0.00 0.95 -0.32", "quadrupole_coupling_eQVzz/h_MHz": {"HSE06": -2.34, "DD-PBE0": -2.33, "r²SCAN": -2.22, "PBEsol": -2.13}, "η_in_HSE06": 0.94}, {"nucleus": "¹⁷O", "count": 2, "place_Å": "-1.26 0.58 1.70", "from_the_nearest_atom_with_the_most_spin_Å": 1.72, "neighbours": "1 Al at 1.72 Å and 2 Zr at 2.05 to 2.22 Å", "spin_on_each_atom": {"HSE06": 0.022, "DD-PBE0": 0.022, "r²SCAN": 0.022, "PBEsol": 0.022}, "spin_in_its_sphere_in_HSE06": {"s": 0.002, "p": 0.016}, "isotropic_a_MHz": {"HSE06": -13.7, "DD-PBE0": -13.7, "r²SCAN": -14.8, "PBEsol": -12.2}, "core's_part_of_a_in_HSE06_MHz": 2.58, "axial_b_MHz": {"HSE06": -3.53, "DD-PBE0": -3.56, "r²SCAN": -3.7, "PBEsol": -3.38}, "principal_values_in_HSE06_MHz": [-20.8, -10.3, -10.1], "axis_of_b_in_HSE06": "-0.29 0.53 0.80", "quadrupole_coupling_eQVzz/h_MHz": {"HSE06": 1.56, "DD-PBE0": 1.54, "r²SCAN": 1.32, "PBEsol": 1.33}, "η_in_HSE06": 0.14}, {"nucleus": "⁹¹Zr", "count": 1, "place_Å": "0.00 3.90 -0.98", "from_the_nearest_atom_with_the_most_spin_Å": 3.63, "neighbours": "8 O at 2.12 to 2.28 Å", "spin_on_each_atom": {"HSE06": 0.008, "DD-PBE0": 0.007, "r²SCAN": 0.008, "PBEsol": 0.009}, "spin_in_its_sphere_in_HSE06": {"s": 0.003, "p": 0.001, "d": 0.005}, "isotropic_a_MHz": {"HSE06": -14.3, "DD-PBE0": -14.2, "r²SCAN": -13.3, "PBEsol": -15.2}, "axial_b_MHz": {"HSE06": -1.58, "DD-PBE0": -1.58, "r²SCAN": -1.6, "PBEsol": -1.8}, "principal_values_in_HSE06_MHz": [-17.5, -12.8, -12.7], "axis_of_b_in_HSE06": "0.00 1.00 0.01", "quadrupole_coupling_eQVzz/h_MHz": {"HSE06": -25.4, "DD-PBE0": -25.5, "r²SCAN": -25.7, "PBEsol": -25.6}, "η_in_HSE06": 0.17}, {"nucleus": "²⁹Si", "count": 1, "place_Å": "0.00 -2.65 -3.92", "from_the_nearest_atom_with_the_most_spin_Å": 5.51, "neighbours": "4 O at 1.63 to 1.65 Å", "spin_on_each_atom": {"HSE06": 0.004, "DD-PBE0": 0.004, "r²SCAN": 0.004, "PBEsol": 0.004}, "spin_in_its_sphere_in_HSE06": {"s": 0.002, "p": 0.001, "d": 0.001}, "isotropic_a_MHz": {"HSE06": -16.1, "DD-PBE0": -16.1, "r²SCAN": -16.7, "PBEsol": -18.0}, "axial_b_MHz": {"HSE06": -0.61, "DD-PBE0": -0.61, "r²SCAN": -0.64, "PBEsol": -0.54}, "principal_values_in_HSE06_MHz": [-17.3, -15.6, -15.4], "axis_of_b_in_HSE06": "0.00 0.75 0.66"}, {"nucleus": "⁹¹Zr", "count": 1, "place_Å": "0.00 0.70 -2.53", "from_the_nearest_atom_with_the_most_spin_Å": 3.07, "neighbours": "7 O at 2.09 to 2.23 Å", "spin_on_each_atom": {"HSE06": 0.111, "DD-PBE0": 0.11, "r²SCAN": 0.11, "PBEsol": 0.118}, "spin_in_its_sphere_in_HSE06": {"s": 0.006, "p": 0.003, "d": 0.049, "f": 0.001}, "axial_b_MHz": {"HSE06": -6.08, "DD-PBE0": -6.08, "r²SCAN": -6.08, "PBEsol": -6.79}, "principal_values_in_HSE06_MHz": [-14.9, 4.78, 1.92], "axis_of_b_in_HSE06": "0.00 -0.50 0.86", "quadrupole_coupling_eQVzz/h_MHz": {"HSE06": -37.3, "DD-PBE0": -37.3, "r²SCAN": -37.5, "PBEsol": -36.1}, "η_in_HSE06": 0.36}, {"nucleus": "¹⁷O", "count": 1, "place_Å": "0.00 -4.80 -0.54", "from_the_nearest_atom_with_the_most_spin_Å": 5.51, "neighbours": "1 Si at 1.63 Å and 2 Zr at 2.07 to 2.28 Å", "spin_on_each_atom": {"HSE06": 0.006, "DD-PBE0": 0.006, "r²SCAN": 0.006, "PBEsol": 0.007}, "spin_in_its_sphere_in_HSE06": {"s": 0.001, "p": 0.003}, "isotropic_a_MHz": {"HSE06": -11.0, "DD-PBE0": -11.0, "r²SCAN": -11.9, "PBEsol": -12.5}, "core's_part_of_a_in_HSE06_MHz": 0.32, "axial_b_MHz": {"HSE06": -0.86, "DD-PBE0": -0.86, "r²SCAN": -0.96, "PBEsol": -0.96}, "principal_values_in_HSE06_MHz": [-12.7, -10.2, -10.1], "axis_of_b_in_HSE06": "0.00 0.94 -0.34", "quadrupole_coupling_eQVzz/h_MHz": {"HSE06": -2.99, "DD-PBE0": -2.99, "r²SCAN": -2.81, "PBEsol": -2.71}, "η_in_HSE06": 0.74}], "agreement_between_methods": {"about": "Each is against HSE06. The overlap is 1 − Σ|s − s′|/Σ(|s| + |s′|) over all atoms, and is 1 where their spins are the same. The counts and the mean are over the shells above that have a principal value of 5 MHz or more in HSE06, and the mean is of the changes' sizes, in the principal value whose axis lies nearest to that of HSE06's largest. DD-PBE0 has nearly HSE06's share of exact exchange in this host, so their agreement is little test.", "DD-PBE0": {"overlap_of_the_atoms'_spins": 1.0, "shells_with_the_same_sign_of_a": "8 of 8", "same_strongest_shell": true, "mean_change_in_the_largest_principal_value_percent": 2}, "r²SCAN": {"overlap_of_the_atoms'_spins": 0.99, "shells_with_the_same_sign_of_a": "8 of 8", "same_strongest_shell": true, "mean_change_in_the_largest_principal_value_percent": 6}, "PBEsol": {"overlap_of_the_atoms'_spins": 0.97, "shells_with_the_same_sign_of_a": "8 of 8", "same_strongest_shell": true, "mean_change_in_the_largest_principal_value_percent": 10}}, "host_crystal": {"space_group": "I4_1/amd", "primitive_cell_Å": ["3.3114 3.3114 2.9940", "-3.3114 -3.3114 2.9940", "3.3114 -3.3114 -2.9940"], "supercell_matrix": [[-3, -2, -2], [2, 0, -1], [0, -1, 2]], "nearest_image_Å": 13.8}, "run_times": ["a rough start in PBEsol or PBEsol+U, an HSE06 relaxation, and the couplings in HSE06 and then in the three other methods, in VASP (179 atoms): 13,239 s on 16 vCPUs (AMD EPYC)."]}